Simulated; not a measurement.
{"formula": "ScV2O6", "space_group": "Cm", "property": "magnetic ground state among collinear orders", "method": {"name": "r²SCAN+U (U = 1 eV on V)", "program": "dft", "known_error": "On oxides and halides with a U in our tests, it told rightly whether a magnet has a net moment or is an antiferromagnet in 158 of 184, missed measured ordered moments by 0.3 μB on average, and gave an order to 10 of 11 that really have none. Its competing phases and elements may have used one too. Put on one zero, their energies agreed within 0.13 meV per atom in nine of ten, but about one magnetic run in fifty ended in another state."}, "notes": ["The moments are spins alone, and a site's is that within a sphere whose radius is about 0.4 of its atom's shortest bond.", "A label such as V1 counts that element's sites, in the structure's order.", "A U can give moments to a compound with one d electron that really has none, as it does the metal SrVO₃, and VO₂, whose ions really pair."], "caution": "Some of these results are doubtful; see the notes after them.", "structure": {"cell": {"a": 9.473, "b": 3.617, "c": 6.552, "beta": 115.88}, "sites": [["Sc", "2a", 0, 0, 0], ["V", "2a", 0.1463, 0, 0.6026], ["V", "2a", 0.7835, 0, 0.3406], ["O", "2a", 0.2289, 0, 0.3635], ["O", "2a", 0.304, 0, 0.8501], ["O", "2a", 0.6087, 0, 0.0609], ["O", "2a", 0.6545, 0, 0.5391], ["O", "2a", 0.9271, 0, 0.2522], ["O", "2a", 0.9847, 0, 0.6646]], "relaxed_in": "r²SCAN+U (U = 1 eV on V)", "starting_structure": "a calculated one from the Alexandria database"}, "values": {"magnetic_order": "antiferromagnetic", "kind_of_order_is_decided_in_this_method": true, "net_moment_μB_per_formula_unit": 0.0, "site_moments_μB": {"V1": [0.03, -0.03], "V2": [0.7, -0.7], "O5": [0.06, -0.06]}, "list_of_orders": [{"order": "the ground state's order (spins opposed in all of the V2–V2 pairs at 3.62 Å, half at 5.08 Å, half at 6.43 Å and none at 6.55 Å)", "energy_meV_per_magnetic_atom": -18.2}, {"order": "spins opposed in all of the V2–V2 pairs at 3.62 Å, half at 5.08 Å, half at 6.43 Å and all at 6.55 Å", "energy_meV_per_magnetic_atom": -18.1}, {"order": "spins opposed in half of the V2–V2 pairs at 3.62 Å, 1/4 at 5.08 Å, 1/4 at 6.43 Å and none at 6.55 Å", "energy_meV_per_magnetic_atom": -9.1}, {"order": "spins opposed in half of the V2–V2 pairs at 3.62 Å, 3/4 at 5.08 Å, 1/4 at 6.43 Å and all at 6.55 Å", "energy_meV_per_magnetic_atom": -8.7}, {"order": "parallel spins", "energy_meV_per_magnetic_atom": 0}]}, "ground_state": {"method": "r²SCAN+U", "program": "dft", "energy_above_hull_meV_per_atom": 52}, "notes_on_the_results": {"notes": ["By their coarse meshes of k-points, the list's energies can be several meV off.", "Spins are opposed in all of the V2–V2 pairs at 3.62 Å and in half at 5.07 Å. The spins form alternating (110) layers, 3.3 Å apart. The pairs that O bridges at over 140° are V–O–V at 3.62 Å (143°), all opposed.", "This is the lowest state found from nine collinear starts. The list's distances and energies, per magnetic atom, are from rougher runs with fewer k-points, on the structure relaxed from parallel spins. With the two compared states relaxed and with the full k-points, this state lies 19.2 meV per magnetic atom below parallel spins. The list leaves out further states, from +0.3 up. The atoms that count as magnetic here are half of the V.", "The electrons with a U may settle in several states, and this is the lowest that a search found in this cell."]}}